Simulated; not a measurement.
{"formula": "Li4NiCuGa2", "space_group": "P-4m2", "property": "electric field gradients and quadrupole couplings", "method": {"name": "r²SCAN", "program": "dft", "known_error": "In our tests on 74 crystals, 83 quadrupole couplings of various elements lay typically 10% from the measured ones, and within 25% four times in five, though small ones can be far off."}, "caution": "Some of these results are doubtful; see the notes after them.", "structure": {"cell": {"a": 4.161, "c": 5.917}, "sites": [["Li", "1a", 0, 0, 0], ["Li", "1c", 0.5, 0.5, 0.5], ["Li", "2g", 0, 0.5, 0.2482], ["Ni", "1b", 0.5, 0.5, 0], ["Cu", "1d", 0, 0, 0.5], ["Ga", "2g", 0, 0.5, 0.7634]], "relaxed_in": "r²SCAN", "starting_structure": "a calculated one from the Open Quantum Materials Database"}, "values": {"sites": null}, "ground_state": {"method": "r²SCAN", "program": "dft", "energy_above_hull_meV_per_atom": 10, "magnetic_order": "none"}, "notes_on_the_results": {"notes": ["The gradients are for atoms at rest. Vzz is the tensor's principal value of largest size, in 10²¹ V/m², and η its asymmetry. C_Q is the size of eQVzz/h, for ⁶³Cu, which has spin 3/2 and Q = −220 mb (Stone, IAEA, INDC(NDS)-0833, 2021). A site's number counts its element's sites in the structure's order. None is given as a value, since a gradient at Cu didn't settle.", "The gradient at Cu didn't settle, since its Vzz of about +0.01 changes by 0.05 on a coarser mesh of k-points.", "Vzz at other sites: Li1 +0.05, Li2 −0.04, Li3 −0.03, Ni −0.12, Ga −1.92 (with η = 0.85, so of unsure sign). Vzz at Ni is unsure, since it changes much with the k-points.", "At another element's site that isn't called unsure, a coarser mesh of k-points may change the gradient by up to a quarter, or by 0.04 × 10²¹ V/m² where it is small."]}, "run_times": {"this_property": ["r²SCAN single point with electric field gradients (8 atoms, 3,872 k-points): 22 s on 16 vCPUs (Intel Xeon).", "r²SCAN single point with electric field gradients (8 atoms, 1,792 k-points): 47 s on 4 vCPUs (Intel Xeon).", "Together these used 9.0 vCPU-minutes."]}}